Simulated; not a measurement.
{"formula": "YAu2Ga2", "space_group": "I4/mmm", "property": "optical response and colour of a metal", "method": {"name": "r²SCAN", "program": "dft", "known_error": "In our tests on 21 metals, its reflectance near 633 nm missed the measured one by 4 percentage points in the median, but by 19 to 28 in copper, TiN and AuAl₂, and in an earlier test by 38 in VN."}, "notes": ["The spectrum is that of independent particles, without local fields or spin–orbit coupling. The free electrons' damping isn't calculated, but taken as 0.1 eV. The transitions between bands are smeared by 0.1 eV, and their lifetimes, which would smooth peaks and dips, are left out.", "A reflectance is a flat surface's at normal incidence, and the colour is that of its mirror reflection in daylight. They and ε are means over polarisations. The film is free-standing and has that mean ε, and the sunlight is AM1.5G. The sphere is far smaller than the wavelength, and a value for a range is a mean over photon energy. The dip is the lowest clear local minimum from 390 to 750 nm, and its place is only rough.", "r²SCAN puts the filled d bands of Au too high, so any transitions from them begin too low, in a true metal by some tenths of an eV.", "The lowest plasmon is taken as the first energy at which ε₁ rises through zero with an ε₂ under 2, or under 5 if that zero is sharp. The strongest peak of energy loss can lie far higher. Over 8 eV ε₁ often grazes zero, so the plasmon can be many eV wide, and another zero could have counted. Its energy hasn't been tested against measurement."], "structure": {"cell": {"a": 4.02, "c": 12.189}, "sites": [["Y", "2a", 0, 0, 0], ["Au", "4e", 0, 0, 0.3889], ["Ga", "4d", 0, 0.5, 0.25]], "relaxed_in": "r²SCAN", "starting_structure": "a calculated one from the Alexandria database"}, "values": {"unscreened_plasma_energy_of_free_electrons_eV": 6.04, "least_unscreened_plasma_energy_over_polarisations_eV": 4.89, "polarisation_of_plasmon_and_onset": "across c", "lowest_plasmon_eV": 13.34, "interband_onset_eV": null, "reflectance_percent": {"450 nm": 55, "550 nm": 55, "633 nm": 51, "650 nm": 52}, "permittivity_at_633_nm": {"ε1": 1.7, "ε2": 15}, "dip_in_reflectance": {"wavelength_nm": 620, "reflectance_percent": 50}, "interband_ε2": {"0.5 eV": 59, "0.75 eV": 30, "1 eV": 18, "1.25 eV": 16, "1.5 eV": 14, "2 eV": 15, "3 eV": 13, "5 eV": 6.0}, "colour_CIELAB": {"L*": 79, "a*": -3, "b*": -1, "C*": 4}, "sunlight_absorbed_by_an_opaque_piece_percent": 37, "daylight_through_a_10_nm_film_percent": 24, "width_of_hyperbolic_range_eV": 0.0, "absorption_of_a_small_sphere_in_water_um2_per_um3": {"400 to 700 nm": 17, "700 to 1350 nm": 6.5}, "mean_interband_ε2_from_800_to_2500_nm": 24}, "ground_state": {"method": "r²SCAN", "program": "dft", "energy_above_hull_meV_per_atom": 28, "magnetic_order": "none"}, "notes_on_the_results": {"notes": ["The free electrons' plasma energy is 6.04 eV (6.5 across c and 4.9 along c). The plasmon is given for light polarised across c, where the crystal conducts best. With the transitions between bands, the lowest plasmon lies at 13.34 eV, where that polarisation's ε₁ rises through zero and ε₂, with the free electrons' part, is 1.0.", "Up to 8 eV, the mean ε₂ of the transitions between bands has a local peak of 19 at 2.3 eV. For light polarised across c, the ε₂ of the transitions between bands is already over 1 at 0.3 eV, the lowest energy that is looked at, so no onset is given. A clear window, in which it stays under 1 just above the plasmon, is looked for only where the plasmon lies under 5 eV.", "At 633 nm, by axis, ε is −3.5 + 13i across c and 12 + 18i along c. Depending on the polarisation, it reflects 53% across c and 47% along c, a contrast of 6 points.", "The absorption of a small sphere of it in water has no strong, clear peak between 0.5 and 5 eV, but rises to 90 μm² per μm³ by 5 eV. The sphere's plasmon needs ε₁ near −3.5 and a small ε₂.", "From 1.47 eV to 2.62 eV, ε₁ is negative for one polarisation and positive for another. But to count as hyperbolic it has to be larger in size than ε₂ in both, and no such range is 0.05 eV wide. Within that stretch it comes nearest at 1.72 eV, where ε is −10 + 15i across c and 7.7 + 12i along c.", "The remaining notes are on the crystal's structure and ground state.", "The crystal lies 28 meV per atom above another structure of this formula, one from OQMD in space group P4/nmm."]}, "run_times": {"this_property": ["r²SCAN single point with independent-particle optics (5 atoms, 800 k-points, 400-point k-mesh for the optics, 73 bands, k·p interpolation between the k-points): 36 s on 4 vCPUs (AMD EPYC)."]}}